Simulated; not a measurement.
{"series": "Wet etching by HF, with 2 further water molecules: In(OH)₂(H₂O) bound to an element of group V", "what_changes": "the group that leaves", "about": "These values are gathered from the members' own records, and the series may have further members that aren't given here. A pair of members is compared in the methods that have both. The methods disagree on it if two put it in opposite orders, each by more than any stated margin, and it's otherwise too close to tell if one is within that margin. Signs are counted likewise. A percentage is null where the mean size is within the margin. Agreement between methods doesn't show that they're right.", "quantities": [{"quantity": "the free-energy barrier at 25 °C, in kJ/mol, as the largest rise from the separate reactants, their complex or an intermediate", "methods_and_checks": ["Each cluster is a free molecule, whose name gives the bond that breaks after a dash, or as atoms 1 and 2 of its SMILES, and one step's rate isn't a film's etch rate. The functionals' values are def2-TZVPD single points by PySCF 2.15.1, in SMD water unless another continuum is named, on B3LYP-D4's structures, which a learned potential proposed, and with B3LYP-D4's vibrations. Any CCSD(T) is Psi4 1.11's DLPNO, with MP2's correction to the basis limit and ωB97M-V's solvation. The separate reactants are the cluster alone, and the etchant with its waters, each at 1 mol/L but for water, which is pure. Every method's barrier is along the path whose top is the lowest found by ωB97M-V, though it may start from a minimum beside that path, and every method's highest free energy is on that same path, which needn't be the lowest by the other methods. These calculations missed their check against measurements. ωB97M-V's barriers are 13 kJ/mol (17%) off on average for molecules in water, and order 49 of 53 clearly different pairs rightly, but its differences are about as far off as the measured ones are large. Against films' etch rates it's 27 kJ/mol (30%) off for Si, Ge and their compounds, and 44 (54%) too low for metals' oxides. It orders only 24 of 35 clear pairs of films rightly, and wrongly makes nitride faster than silica in dilute HF, and Ge slower than Si in H₂O₂.", "A metal starts with at most four neighbours here, fewer than it has in many solids, and so may react far more easily than its film. Its levels include its uptake of water, which is taken to be fast, so they aren't like for like with a nonmetal's. It can take up only the case's own few waters, which it shares with any second metal, so it may still have too few."], "members": [{"member": "In(OH)₂(H₂O)–PH₂", "note": "Binding first.", "ωB97M-V": 95.8, "r²SCAN-D4": 84.7, "LC-ωPBE-D3(BJ)": 80.0, "CCSD(T)": 99.1, "ωB97M-V in C-PCM": 98.2}, {"member": "In(OH)₂(H₂O)–AsH₂", "note": "Binding first.", "ωB97M-V": 102.6, "PBE0-D3(BJ)": 93.9, "r²SCAN-D4": 91.1, "LC-ωPBE-D3(BJ)": 84.1, "ωB97M-V in C-PCM": 119.4}]}, {"quantity": "the path's highest free energy above the separate reactants at 25 °C, in kJ/mol", "methods_and_checks": ["Each cluster is a free molecule, whose name gives the bond that breaks after a dash, or as atoms 1 and 2 of its SMILES, and one step's rate isn't a film's etch rate. The functionals' values are def2-TZVPD single points by PySCF 2.15.1, in SMD water unless another continuum is named, on B3LYP-D4's structures, which a learned potential proposed, and with B3LYP-D4's vibrations. Any CCSD(T) is Psi4 1.11's DLPNO, with MP2's correction to the basis limit and ωB97M-V's solvation. The separate reactants are the cluster alone, and the etchant with its waters, each at 1 mol/L but for water, which is pure. Every method's barrier is along the path whose top is the lowest found by ωB97M-V, though it may start from a minimum beside that path, and every method's highest free energy is on that same path, which needn't be the lowest by the other methods. These calculations missed their check against measurements. ωB97M-V's barriers are 13 kJ/mol (17%) off on average for molecules in water, and order 49 of 53 clearly different pairs rightly, but its differences are about as far off as the measured ones are large. Against films' etch rates it's 27 kJ/mol (30%) off for Si, Ge and their compounds, and 44 (54%) too low for metals' oxides. It orders only 24 of 35 clear pairs of films rightly, and wrongly makes nitride faster than silica in dilute HF, and Ge slower than Si in H₂O₂.", "A metal starts with at most four neighbours here, fewer than it has in many solids, and so may react far more easily than its film. Its levels include its uptake of water, which is taken to be fast, so they aren't like for like with a nonmetal's. It can take up only the case's own few waters, which it shares with any second metal, so it may still have too few."], "members": [{"member": "In(OH)₂(H₂O)–PH₂", "ωB97M-V": 64.8, "r²SCAN-D4": 45.4, "LC-ωPBE-D3(BJ)": 51.5, "CCSD(T)": 74.1, "ωB97M-V in C-PCM": 60.4}, {"member": "In(OH)₂(H₂O)–AsH₂", "ωB97M-V": 69.6, "PBE0-D3(BJ)": 56.0, "r²SCAN-D4": 49.4, "LC-ωPBE-D3(BJ)": 53.9, "ωB97M-V in C-PCM": 80.6}]}, {"quantity": "the free energy of the whole reaction with the neutral reagent, between separate molecules with no explicit water at 25 °C, in kJ/mol", "methods_and_checks": ["Each cluster is a free molecule, whose name gives the bond that breaks after a dash, or as atoms 1 and 2 of its SMILES, and one step's rate isn't a film's etch rate. The functionals' values are def2-TZVPD single points by PySCF 2.15.1, in SMD water unless another continuum is named, on B3LYP-D4's structures, which a learned potential proposed, and with B3LYP-D4's vibrations. Any CCSD(T) is Psi4 1.11's DLPNO, with MP2's correction to the basis limit and ωB97M-V's solvation. The separate reactants are the cluster alone, and the etchant with its waters, each at 1 mol/L but for water, which is pure.", "Against eight measured equilibria, ωB97M-V's net reactions are 28 kJ/mol (109%) too favourable for the four in which HF replaces a borate's OH, and 6 (47%) off on average for the rest.", "Against the NBS tables (Wagman et al., J. Phys. Chem. Ref. Data 11, Suppl. 2, 1982), ωB97M-V in SMD hydrates a lone HF 14 kJ/mol (43%) too weakly, and a water 4 kJ/mol (16%) too strongly, which by itself makes the side with HF too high."], "members": [{"member": "In(OH)₂(H₂O)–PH₂", "ωB97M-V": -19.4, "PBE0-D3(BJ)": -7.4, "r²SCAN-D4": -18.3, "LC-ωPBE-D3(BJ)": -23.5, "CCSD(T)": -17.1, "ωB97M-V in C-PCM": -15.3}, {"member": "In(OH)₂(H₂O)–AsH₂", "ωB97M-V": -2.2, "PBE0-D3(BJ)": 9.6, "r²SCAN-D4": -1.9, "LC-ωPBE-D3(BJ)": -8.7, "CCSD(T)": 0.4, "ωB97M-V in C-PCM": 1.5}], "agreement": {"margin": 4.0, "all methods": {"on_each_member's_sign": {"agree": 1, "disagree": 1}, "on_each_pair's_order": {"agree": 1, "disagree": 0}}, "PBE0-D3(BJ) against ωB97M-V": {"on_each_member's_sign": {"agree": 1, "disagree": 0, "too_close_to_tell": 1}, "on_each_pair's_order": {"agree": 1, "disagree": 0}, "mean_difference": 11.9, "mean_absolute_difference_as_percent_of_the_mean_size": 110.2, "mean_absolute_difference_in_changes_between_members_as_percent_of_their_mean_size": 1.2}, "r²SCAN-D4 against ωB97M-V": {"on_each_member's_sign": {"agree": 1, "disagree": 0, "too_close_to_tell": 1}, "on_each_pair's_order": {"agree": 1, "disagree": 0}, "mean_difference": 0.7, "mean_absolute_difference_as_percent_of_the_mean_size": 6.5, "mean_absolute_difference_in_changes_between_members_as_percent_of_their_mean_size": 4.7}, "LC-ωPBE-D3(BJ) against ωB97M-V": {"on_each_member's_sign": {"agree": 1, "disagree": 0, "too_close_to_tell": 1}, "on_each_pair's_order": {"agree": 1, "disagree": 0}, "mean_difference": -5.3, "mean_absolute_difference_as_percent_of_the_mean_size": 49.1, "mean_absolute_difference_in_changes_between_members_as_percent_of_their_mean_size": 14.0}, "CCSD(T) against ωB97M-V": {"on_each_member's_sign": {"agree": 1, "disagree": 0, "too_close_to_tell": 1}, "on_each_pair's_order": {"agree": 1, "disagree": 0}, "mean_difference": 2.45, "mean_absolute_difference_as_percent_of_the_mean_size": 22.7, "mean_absolute_difference_in_changes_between_members_as_percent_of_their_mean_size": 1.7}, "ωB97M-V in C-PCM against ωB97M-V": {"on_each_member's_sign": {"agree": 1, "disagree": 0, "too_close_to_tell": 1}, "on_each_pair's_order": {"agree": 1, "disagree": 0}, "mean_difference": 3.9, "mean_absolute_difference_as_percent_of_the_mean_size": 36.1, "mean_absolute_difference_in_changes_between_members_as_percent_of_their_mean_size": 2.3}}}]}